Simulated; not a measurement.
{"formula": "LaCrO3", "space_group": "Pm-3m", "property": "band gap and magnetic moments under pressure", "method": {"name": "r²SCAN+U (U = 1 eV on Cr), from cells of slightly less and more volume with the shape and atoms relaxed, at 0 K", "program": "dft", "known_error": "In our tests of r²SCAN on nine mostly stiff crystals without moments, the gap's dE/d ln V was on average 1.0 eV from the measured one and its dE/dP 7 meV per GPa, though a soft crystal's error per GPa can be many times that, and those tests say nothing of a magnet's slopes."}, "notes": ["The remaining notes are on the crystal's structure and ground state.", "A real form can lie above another if it is made at high pressure or temperature. DFT can also misrank two forms, as r²SCAN puts rutile above anatase, and hcp Co above bcc.", "In our tests on oxides, the gap in r²SCAN with a U missed measured ones by 0.5 eV on average, and was about as often too wide as too narrow.", "r²SCAN+U can choose the wrong magnetic order, or give one to a crystal that really has none."], "structure": {"cell": {"a": 3.875}, "sites": [["La", "1a", 0, 0, 0], ["Cr", "1b", 0.5, 0.5, 0.5], ["O", "3c", 0, 0.5, 0.5]], "relaxed_in": "r²SCAN+U (U = 1 eV on Cr)", "starting_structure": "a calculated one from the Materials Project"}, "values": {"gap_slope_with_pressure_meV_per_GPa": -14.0, "gap_slope_with_log_volume_eV": 2.82, "least_direct_gap_slope_with_log_volume_eV": -1.09, "log_moment_slope_with_log_volume": 0.24, "hydrostatic_bulk_modulus_GPa": 202}, "measured": ["Measured on LaCrO3 (Pnma): bulk modulus 188 GPa (high-pressure neutron powder diffraction at room temperature)."], "ground_state": {"method": "r²SCAN+U", "program": "dft", "energy_above_hull_meV_per_atom": 40, "band_gap_eV": 2.45, "magnetic_order": "antiferromagnetic"}, "notes_on_the_results": {"notes": ["With 2% less and more volume (steps of 0.02 in ln V), and the shape and atoms relaxed, in the same magnetic order, the pressure changes by +4.22 and −3.87 GPa, which is a bulk modulus of 202 GPa.", "The r²SCAN+U gap changes by −58 meV when squeezed and by +55 meV when stretched, so dE/d ln V is 2.82 eV and dE/dP is −14.0 meV per GPa.", "The least direct gap changes by +21 meV when squeezed and by −22 meV when stretched, so its dE/d ln V is −1.09 eV and its dE/dP is 5.4 meV per GPa.", "The integral of the spin density's size, which is 0.59 μB per atom, changes by −0.48% when squeezed and by +0.47% when stretched, so d ln m/d ln V is 0.24.", "The remaining notes are on the crystal's structure and ground state.", "The crystal lies 40 meV per atom above another structure of this formula, a measured one (COD 2104121) in space group Pnma."]}, "run_times": {"this_property": ["r²SCAN+U relaxation in a fixed cell, 3 runs (10 atoms, 7×7×7 k-mesh, spin-polarised, 1 step): 6 to 8 s each on 16 vCPUs (AMD EPYC), summing to 21 s.", "r²SCAN+U single point with band energies, 3 runs (10 atoms, 7×7×7 k-mesh, bands at 21 k-points, spin-polarised): 10 s each on 4 vCPUs (AMD EPYC), summing to 30 s.", "Together these used 7.6 vCPU-minutes."]}}